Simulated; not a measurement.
{"formula": "GdAl3", "space_group": "R-3m", "property": "magnetic moments under pressure", "method": {"name": "r²SCAN, from cells of slightly less and more volume with the shape and atoms relaxed, at 0 K", "program": "dft", "known_error": "In our tests of r²SCAN on three strongly magnetic metals, the net moment's fall with pressure was within 12% of the measured one in two of them, but three times too small in YFe₂, and in 29 crystals whose d ln m/d ln V was 1 or more, another meta-GGA found no magnetic order in half, and typically differed by a factor of two in the rest."}, "notes": ["The remaining notes are on the crystal's structure and ground state.", "r²SCAN can choose the wrong magnetic order in a metal."], "caution": "The crystal's structure or ground state is in some doubt; see the notes after the results.", "structure": {"cell": {"a": 6.22, "c": 21.08}, "sites": [["Gd", "3a", 0, 0, 0], ["Gd", "6c", 0, 0, 0.2173], ["Al", "9e", 0.5, 0, 0], ["Al", "18h", 0.1451, 0.8549, 0.5566]], "relaxed_in": "r²SCAN", "starting_structure": "a calculated one from the Open Quantum Materials Database"}, "values": {"log_moment_slope_with_log_volume": 0.04, "hydrostatic_bulk_modulus_GPa": 72.1}, "ground_state": {"method": "r²SCAN", "program": "dft", "energy_above_hull_meV_per_atom": 11, "magnetic_order": "antiferromagnetic"}, "notes_on_the_results": {"notes": ["With 2% less and more volume (steps of 0.02 in ln V), and the shape and atoms relaxed, in the same magnetic order, the pressure changes by +1.50 and −1.38 GPa, which is a bulk modulus of 72.1 GPa. Each 1% of volume changes a by 0.40% and c by 0.20%.", "The integral of the spin density's size, which is 1.90 μB per atom, changes by −0.07% when squeezed and by +0.08% when stretched, so d ln m/d ln V is 0.04.", "The remaining notes are on the crystal's structure and ground state.", "The crystal lies 11 meV per atom above another structure of this formula, one from the Materials Project in space group P6_3/mmc."]}, "run_times": {"this_property": ["r²SCAN relaxation in a fixed cell, 7 runs (24 atoms, 200 k-points, spin-polarised): from 40 s (2 steps) to 2.1 min (3 steps) on 16 vCPUs, summing to 8.9 min."]}}